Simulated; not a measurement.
{"formula": "BaSrCuGe2Si", "space_group": "Fmmm", "property": "plasma frequency and Fermi velocity", "method": {"name": "r²SCAN", "program": "The DFT code and BoltzTraP2 26.3.1", "known_error": "In our tests on 28 metals, its plasma frequencies missed the measured ones by 13% in the median and were mostly too high, most of all in the magnets Fe and FeSn, at 1.7 and 2.6 times the measured."}, "notes": ["BoltzTraP2 interpolated the bands from 832 irreducible k-points. The sums over the Fermi surface are at 300 K, without spin–orbit coupling. The plasma frequency is Drude's, unscreened. All electrons are taken to have one mean free path λ, which isn't calculated. Correlations that make electrons heavier are left out."], "values": {"plasma_frequency_eV": 1.62, "rms_fermi_velocity_1e5_m_per_s": 3.98, "resistivity_times_mean_free_path_1e-16_ohm_m2": 77.1, "lowest_plasma_frequency_eV": 1.24, "highest_plasma_frequency_eV": 1.92, "resistivity_times_mean_free_path_along_best_axis_1e-16_ohm_m2": 55.0, "resistivity_times_mean_free_path_along_worst_axis_1e-16_ohm_m2": 133}, "structure": {"cell": {"a": 8.463, "b": 9.701, "c": 14.552}, "sites": [["Ba", "8h", 0, 0.2463, 0], ["Sr", "8f", 0.25, 0.25, 0.25], ["Cu", "8i", 0, 0, 0.3286], ["Ge", "16n", 0.2477, 0, 0.4121], ["Si", "8i", 0, 0, 0.171]], "relaxed_in": "r²SCAN", "starting_structure": "a calculated one from the Open Quantum Materials Database"}, "ground_state": {"method": "r²SCAN", "program": "dft", "energy_above_hull_meV_per_atom": 6, "magnetic_order": "none"}, "notes_on_the_results": {"notes": ["The plasma frequency is 1.92 eV along c, 1.63 along a and 1.24 along b, with a root mean square of 1.62. On their own k-mesh, these sums have 0.16 states per eV and atom at the Fermi level.", "The resistivity times λ is 55.0 × 10⁻¹⁶ Ω m² along c, 75.5 along a and 133 along b, with a harmonic mean of 77.1."]}, "run_times": {"this_property": ["r²SCAN single point with band energies, 7 runs (12 atoms, 144 k-points): from 10 s (bands at 48 k-points) to 40 s (bands at 832 k-points) on 16 vCPUs (AMD EPYC), summing to 2.6 min.", "BoltzTraP2, band interpolation and Boltzmann transport, 4 runs (12 atoms): from 2 s (5 bands, 129 irreducible k-points) to 5 s (6 bands, 832 irreducible k-points) on 4 vCPUs (AMD EPYC), summing to 13 s.", "Together these used 43 vCPU-minutes."]}}